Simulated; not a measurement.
{"formula": "Rb2LiGeI5", "space_group": "Cmc2_1", "property": "Bader charges", "method": {"name": "r²SCAN+rVV10, with Bader's analysis of the density", "program": "our DFT code", "known_error": "In our tests on over 100 crystals, our DFT code's and VASP's mean charges of an element differed by 0.01 e in the median, and by about 0.3 e at most, in perchlorates, where our DFT code's match a calculation with all the electrons."}, "notes": ["Sites are numbered by element in the order of the structure's list, and are given only where an element's atoms differ by 0.05 e or more.", "A Bader charge is not an oxidation state: in a salt it's usually smaller, and in an alloy it also counts how the atoms share the space.", "Our own script averages the atoms' charges, and gives any maximum of the density on a bond between two like atoms of a non-metal or metalloid to those atoms.", "The values leave out spin–orbit coupling.", "The remaining notes are on the crystal's structure and ground state.", "The gap of a halide in r²SCAN+rVV10 is typically 25 to 35% too narrow, by our tests.", "With spin–orbit coupling a gap in r²SCAN+rVV10 is usually too narrow, so it needn't be nearer the real one than the gap without."], "caution": "The crystal's structure or ground state is in some doubt; see the notes after the results.", "structure": {"cell": {"a": 4.574, "b": 20.923, "c": 14.572}, "sites": [["Rb", "4a", 0, 0.1043, 0], ["Rb", "4a", 0, 0.1288, 0.3808], ["Li", "4a", 0, 0.4339, 0.2334], ["Ge", "4a", 0, 0.2123, 0.6647], ["I", "4a", 0, 0.062, 0.6311], ["I", "4a", 0, 0.2784, 0.0278], ["I", "4a", 0, 0.3046, 0.3059], ["I", "4a", 0, 0.3486, 0.6857], ["I", "4a", 0, 0.4999, 0.39]], "relaxed_in": "r²SCAN+rVV10", "starting_structure": "a calculated one from the Alexandria database"}, "values": {"mean_charges_e": {"Rb": 0.82, "Li": 0.89, "Ge": 0.78, "I": -0.66}, "charges_of_unlike_sites_e": {"I1": -0.76, "I2": -0.54, "I3": -0.59, "I4": -0.6, "I5": -0.83}, "mean_basin_volumes_Å3": {"Rb": 29.3, "Li": 4.1, "Ge": 20.3, "I": 53.0}}, "ground_state": {"method": "r²SCAN+rVV10", "program": "our DFT code", "energy_above_hull_meV_per_atom": 17, "magnetic_order": "none"}, "notes_on_the_results": {"notes": ["The remaining notes are on the crystal's structure and ground state.", "The crystal's relaxation moved far from the starting structure."]}, "run_times": {"this_property": ["Our DFT code, r²SCAN+rVV10 single point with Bader charges (18 atoms, 81 k-points): 41 s on 16 vCPUs (Intel Xeon)."]}}